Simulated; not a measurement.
{"property": "the equilibrium shape of a monolayer island, and the repulsion between steps, from series of vicinal faces", "crystal": "fcc Al", "terrace": "(111)", "series": ["Steps on Al(111), by the step's direction"], "method": "Plane-wave PAW DFT in VASP 6.6.1, in r²SCAN+rVV10, PBEsol, RPBE and LDA, with the dataset Al (made for PBE), a cutoff of 400 eV and 0.6 eV of first-order Methfessel–Paxton smearing, from which the energies are extrapolated to none. In rVV10, b is 11.95. PBEsol relaxed the atoms, keeping their symmetry, until no force passed 0.009 eV/Å, with rough real-space projectors and 36 to 147 k-points in the whole zone. Each method's energy is a single point on that structure, stretched to the method's own bulk lattice, on 104 to 429 k-points in PBEsol and as dense a mesh in the others. Each slab's energy includes a small correction for the truncation of its Ewald sum. The runs have no spin. There is no spin–orbit, zero-point or thermal term. No reconstruction was tried, though some real faces and edges have one. The slabs are about 24 Å thick.", "definitions": "A step's energy is that of a vicinal face, which is a regular staircase of steps one layer high, less that of its terraces, from flat slabs, for each length of step. Where an edge can end in several ways the lowest counts. Elastic and dipolar forces between steps add a strength over the squared width to the lone step's energy. The fit takes that form. Its ± adds in quadrature its standard error, from few points, and its change when the terraces' energy comes from the two flat slabs of the nearest thicknesses in place of a line through all. It leaves out other errors that the points share. These terraces are narrow, and electronic interactions, which can have either sign, may outweigh that term, so a strength isn't resolved if it's within about three errors of zero, or if the energies change little more with the width than in the numerical checks. The ratios and the shape use each step's widest terraces, and not the fit. The shape is Wulff's construction for a large island one layer high at 0 K, from these directions alone. At real temperatures kinks round its corners.", "known_errors": "This method missed our check against eight ratios of step energies from measured island shapes, which are at finite temperature. r²SCAN+rVV10's median error was 14% (PBEsol 12%, LDA 10%, RPBE 21%), against our mark of 5%, and 15% for guessing that all steps are alike. It was within 7% on Cu(111), Cu(100), Al(111) and Pb(111), and 22% high on Pt(111). Those figures are for Al's first slabs, which were 18 Å thick. At 24 Å, with a denser k-mesh and wider smearing, r²SCAN+rVV10's ratio for Al(111) goes from 3% low to 7% low, which puts the wrong step lowest. In PBEsol tests, steps' energies on Cu(111), Cu(100), Ru(0001), Mo(110) and Ir(111) stayed within ±1.5% in slabs 16 to 24 Å thick. Al's were up to 17% higher at 18 Å than at 24 Å with a denser k-mesh and wider smearing. From 24 to 36 Å, four of Al's then stayed within ±3%. One on Ir(110) varied by ±9% from 18 to 30 Å, one on Pb(100) by ±10% from 18 to 24 Å, and one on Pb(111) by ±13% from 18 to 36 Å. On wide terraces of Cu and Ag, a k-mesh 1.7 times as dense each way moved them by 1 to 3%. So a ratio within about 5% of one isn't resolved.", "steps": {"the A step (close-packed, with a square microfacet)": {"vicinal_faces": ["(112)", "(335)", "(223)", "(557)"], "terraces'_widths_in_PBEsol_ang": [6.6, 9.0, 11.5, 13.9], "energies_meV_per_ang": {"r²SCAN+rVV10": [94.3, 93.0, 92.6, 93.5], "PBEsol": [85.9, 84.1, 83.8, 84.1], "RPBE": [69.9, 68.1, 67.8, 68.2], "LDA": [84.2, 82.5, 82.1, 82.5]}, "each_one's_largest_change_in_PBEsol_on_a_thinner_slab_or_a_coarser_k_mesh_meV_per_ang": [5.5, 7.2, 6.0, 4.5], "fitted_lone_step's_energy_meV_per_ang": {"r²SCAN+rVV10": "92.5 ± 2.3", "PBEsol": "83.1 ± 1.4", "RPBE": "67.2 ± 1.2", "LDA": "81.5 ± 1.6"}, "fitted_strength_of_repulsion_meV_ang": {"r²SCAN+rVV10": "64 ± 67", "PBEsol": "113 ± 42", "RPBE": "111 ± 40", "LDA": "110 ± 46"}, "sides_that_symmetry_makes_alike": 3, "share_of_the_island's_outline_percent": {"r²SCAN+rVV10": 41, "PBEsol": 46, "RPBE": 45, "LDA": 45}}, "the B step (close-packed, with a triangular microfacet)": {"vicinal_faces": ["(331)", "(221)", "(553)", "(775)"], "terraces'_widths_in_PBEsol_ang": [5.7, 8.2, 10.7, 15.6], "energies_meV_per_ang": {"r²SCAN+rVV10": [92.9, 94.1, 93.7, 95.8], "PBEsol": [88.7, 89.6, 89.1, 89.8], "RPBE": [73.3, 73.8, 73.0, 73.3], "LDA": [87.3, 88.1, 87.5, 88.2]}, "each_one's_largest_change_in_PBEsol_on_a_thinner_slab_or_a_coarser_k_mesh_meV_per_ang": [0.4, 4.5, 3.1, 2.6], "fitted_lone_step's_energy_meV_per_ang": {"r²SCAN+rVV10": "95.5 ± 2.6", "PBEsol": "89.8 ± 1.6", "RPBE": "73.3 ± 1.5", "LDA": "88.2 ± 1.8"}, "fitted_strength_of_repulsion_meV_ang": {"r²SCAN+rVV10": "-89 ± 70", "PBEsol": "-32 ± 42", "RPBE": "5 ± 42", "LDA": "-27 ± 45"}, "sides_that_symmetry_makes_alike": 3, "share_of_the_island's_outline_percent": {"r²SCAN+rVV10": 37, "PBEsol": 36, "RPBE": 33, "LDA": 35}}, "the open step along [11-2]": {"vicinal_faces": ["(132)", "(243)", "(354)", "(465)"], "terraces'_widths_in_PBEsol_ang": [5.7, 8.5, 11.4, 14.2], "energies_meV_per_ang": {"r²SCAN+rVV10": [101.2, 103.0, 102.2, 102.7], "PBEsol": [94.7, 96.0, 95.1, 95.2], "RPBE": [76.6, 77.6, 76.7, 76.7], "LDA": [92.5, 93.9, 92.9, 93.0]}, "each_one's_largest_change_in_PBEsol_on_a_thinner_slab_or_a_coarser_k_mesh_meV_per_ang": [2.9, 4.6, 4.9, 3.4], "fitted_lone_step's_energy_meV_per_ang": {"r²SCAN+rVV10": "103.1 ± 2.3", "PBEsol": "95.5 ± 1.5", "RPBE": "77.0 ± 1.4", "LDA": "93.4 ± 1.7"}, "fitted_strength_of_repulsion_meV_ang": {"r²SCAN+rVV10": "-54 ± 57", "PBEsol": "-18 ± 46", "RPBE": "-9 ± 43", "LDA": "-20 ± 48"}, "sides_that_symmetry_makes_alike": 6, "share_of_the_island's_outline_percent": {"r²SCAN+rVV10": 21, "PBEsol": 18, "RPBE": 22, "LDA": 20}}}, "lowest_step": {"r²SCAN+rVV10": "the A step (close-packed, with a square microfacet)", "PBEsol": "the A step (close-packed, with a square microfacet)", "RPBE": "the A step (close-packed, with a square microfacet)", "LDA": "the A step (close-packed, with a square microfacet)"}, "ratios_of_energies_to_that_of_the A step (close-packed, with a square microfacet)": {"the B step (close-packed, with a triangular microfacet)": {"r²SCAN+rVV10": 1.03, "PBEsol": 1.07, "RPBE": 1.08, "LDA": 1.07}, "the open step along [11-2]": {"r²SCAN+rVV10": 1.1, "PBEsol": 1.13, "RPBE": 1.13, "LDA": 1.13}}, "island's_greatest_width_divided_by_its_least": {"r²SCAN+rVV10": 1.09, "PBEsol": 1.1, "RPBE": 1.09, "LDA": 1.1}, "bulk_lattices_ang": {"r²SCAN+rVV10": {"a": 3.983}, "PBEsol": {"a": 4.016}, "RPBE": {"a": 4.061}, "LDA": {"a": 3.99}}, "doubts": ["Some of these results are doubtful; see the notes after them."], "notes_on_the_results": {"doubts": ["Of the (335) face: The thinner slab moves PBEsol's dipole of -0.042 debye by 0.012, so the dipoles are only rough.", "Of the (223) face: The thinner slab moves PBEsol's dipole of -0.041 debye by 0.020, so the dipoles are only rough.", "Of the (557) face: The thinner slab moves PBEsol's dipole of -0.038 debye by 0.022, so the dipoles are only rough.", "Of the (221) face: The thinner slab moves PBEsol's dipole of 0.016 debye by 0.014, so the dipoles are only rough.", "Of the (553) face: The thinner slab moves PBEsol's dipole of 0.019 debye by 0.017, so the dipoles are only rough.", "Of the (775) face: The thinner slab moves PBEsol's dipole of 0.023 debye by 0.025, so the dipoles are only rough.", "Of the (243) face: The thinner slab moves PBEsol's dipole of -0.060 debye by 0.018, so the dipoles are only rough.", "Of the (354) face: The thinner slab moves PBEsol's dipole of -0.055 debye by 0.033, so the dipoles are only rough.", "Of the (465) face: The thinner slab moves PBEsol's dipole of -0.053 debye by 0.042, so the dipoles are only rough."]}, "run_times": ["r²SCAN+rVV10 fit of a bulk lattice, in VASP (1 atoms): 88 s on 16 vCPUs (AMD EPYC).", "PBEsol fit of a bulk lattice, in VASP (1 atoms): 15 s on 16 vCPUs (AMD EPYC).", "RPBE fit of a bulk lattice, in VASP (1 atoms): 16 s on 16 vCPUs (Intel Xeon).", "LDA fit of a bulk lattice, in VASP (1 atoms): 16 s on 16 vCPUs (AMD EPYC).", "PBEsol relaxation of a slab, in VASP, 17 runs (6 to 28 atoms): 80 to 439 s each on 16 vCPUs (AMD EPYC, Intel Xeon).", "r²SCAN+rVV10 single point of a slab, in VASP, 15 runs (6 to 28 atoms): 150 to 3,707 s each on 16 vCPUs (AMD EPYC, Intel Xeon).", "PBEsol single point of a slab, in VASP, 19 runs (6 to 28 atoms): 47 to 672 s each on 16 vCPUs (AMD EPYC, Intel Xeon).", "RPBE single point of a slab, in VASP, 14 runs (6 to 28 atoms): 39 to 906 s each on 16 vCPUs (AMD EPYC, Intel Xeon).", "LDA single point of a slab, in VASP, 13 runs (6 to 28 atoms): 32 to 574 s each on 16 vCPUs (AMD EPYC, Intel Xeon).", "PBEsol relaxation of a slab, in VASP, 18 runs (31 to 104 atoms): 188 to 1,747 s each on 32 vCPUs (AMD EPYC, Intel Xeon).", "r²SCAN+rVV10 single point of a slab, in VASP, 10 runs (35 to 104 atoms): 1,047 to 10,167 s each on 32 vCPUs (AMD EPYC, Intel Xeon).", "PBEsol single point of a slab, in VASP, 28 runs (31 to 104 atoms): 228 to 3,989 s each on 32 vCPUs (AMD EPYC, Intel Xeon).", "RPBE single point of a slab, in VASP, 10 runs (35 to 104 atoms): 369 to 5,980 s each on 32 vCPUs (AMD EPYC, Intel Xeon).", "LDA single point of a slab, in VASP, 10 runs (35 to 104 atoms): 280 to 3,360 s each on 32 vCPUs (AMD EPYC, Intel Xeon)."]}